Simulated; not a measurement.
{"property": "hyperfine couplings of a paramagnetic defect, as ESR and ENDOR would see them", "host": "hafnon, HfSiO₄", "formula": "HfSiO4", "defect": "a vacancy of O next to a vacancy of O", "symbol": "v_O–v_O", "charge": -3, "spin_S": "1/2", "method": "Every coupling is calculated by DFT, and not measured, in the plane-wave PAW program VASP 6.6.1 (a patched build), with the tensors as in Szász, Hornos, Marsman and Gali (Phys. Rev. B 88, 075202). Each is under its method's name: the screened hybrid HSE06; DD-PBE0, an unscreened hybrid with a share of 1/ε∞ = 0.269 of exact exchange (with ε∞ from r²SCAN in our DFT code); the meta-GGA r²SCAN; or the GGA PBEsol. With less exact exchange a trapped carrier tends to spread further. The cell has 180 sites, on r²SCAN's lattice from our DFT code, with the Γ point alone, a cutoff of 400 eV and the PAW files Hf_sv, O and Si_GW. The starting structure and the spin came from an earlier search over sites, shapes and spins, in r²SCAN and HSE06 in our DFT code. HSE06 relaxed it at that spin, aiming at forces under 0.05 eV/Å. Each method was then made self-consistent at that one structure and spin, from HSE06's orbitals. The contact term includes VASP's perturbative term for the core's polarisation at O, which VASP finds with a GGA's potential in every method. It leaves out the frozen core's polarisation at Hf and Si. No quadrupole coupling is given for Hf, as the field gradient there depends too much on the PAW file or on spin–orbit coupling. The calculation is scalar-relativistic, with no spin–orbit coupling, and so has no g shift and no orbital term. It has no vibrations either. Nuclear spins, moments and abundances are from EasySpin's table, after Stone (IAEA INDC(NDS)-0658 and 0650).", "lab_check": "Couplings of a host's own d metal, or of a guest like it, with spin in its d shell are hardly checked, and may be as poor as those of other transition metals. For transition-metal guests' own nuclei, the method missed its check against 28 measured couplings: HSE06's median error in a coupling's size was 39%, with 8 within 30%. DD-PBE0's was 39%, r²SCAN's 51% and PBEsol's 48%. Even the 16 d³ and d⁵ ions of V to Fe, which have little orbital moment, were all too small in size in HSE06, by 30 to 57%. The 5 d⁷ and d⁸ ions of Co, Ni and Cu, whose orbital term is left out, were all too large, by 15 to 216%. For nuclei other than transition-metal guests' own, the method passed its check against 73 measured couplings of 45 centres: HSE06's median error in a coupling's size was 7%, with 65 within 30%. DD-PBE0's was 7%, r²SCAN's 10% and PBEsol's 19%. HSE06's median error in 16 measured quadrupole couplings' sizes was 8%, and 58 of 71 centres had the point group of their source's model. Signs weren't checked, and many of the measured values were read from abstracts or from others' tables. Another 8 measured centres have no finished calculation.", "known_error": "In tests in HSE06 on a few centres, the largest coupling of the atom with the most spin changed by up to 7% in a cell twice as large (5 centres, in SiC, AlN, Si₃N₄ and HfO₂), by up to 3% with a higher cutoff and finer grids (9 centres), and by under 1% when relaxed further (10). In the first two of those tests, weaker couplings changed by up to 11% and 6%. All of those were at the Γ point. For five more centres in smaller cells of InGaZnO₄, In₂O₃ and ZnO, three of them at a mean-value point, the higher cutoff and finer grids changed none by over 4%. In narrower gaps the spin reaches further, and the errors are larger: for Se⁺ in Si, in PBEsol, 512 sites on a mesh changed the nearest Si's coupling by about 20%, and a weaker one by over a factor of two. Each PAW file was tested on a few small radicals or free ions, against all-electron X2C in PySCF in the same functional, with the coupling's operator by our own code. Each isotope below has VASP's error in a for the worst test with s-like spin, and for the worst with pure p or d spin, whose a comes from polarisation alone, where there was such a test. Those errors are percentages of the all-electron HSE06 value, and a positive one lies on the side away from zero. With p or d spin, much of r²SCAN's and PBEsol's difference from HSE06 in a is this error in the core's treatment, so b and the atoms' spins compare the functionals more fairly. The field gradients weren't tested in that way. Quadrupole couplings of B, Zn, Ga, Ge and In may be somewhat off. Searching 61 defects again, with three times the random moves, found a lower state at 7 of their 183 stable charges (4%).", "definitions": "Couplings are for H = S·A·I, with the state's whole spin S, and include the sign of the isotope's magnetic moment. The isotropic part a is the contact term. The axial part b is half of the dipolar principal value of largest size, so an axial tensor has a + 2b along its axis and a − b across it. At g = 2, 28.0 MHz splits a line by 1 mT. Vzz is the electric field gradient's principal value of largest size, and η is |Vxx − Vyy|/|Vzz|. In the methods other than HSE06, b and Vzz are from the principal values whose axes lie nearest to HSE06's. An atom's spin is the net spin, in electrons, of all the space that is nearer to it than to any other atom, so a vacancy's is shared among its neighbours. The parts by angular momentum are those within its PAW sphere, which misses much of a diffuse orbital and can take in some of a neighbour's. Places are in Å from the defect's middle. They and the axes are in the Cartesian frame of the primitive cell below. A small v is a vacancy.", "notes": ["Spin lies in the d shell of Hf. Except in high-spin d⁵ and octahedral d³, the missing orbital term can change its couplings by up to a factor of three, or even their sign."], "structure_in_HSE06": {"in_words": "A 3-fold site of O is empty. A 3-fold site of O is empty. The two empty sites are 2.83 Å apart. Of the host's other atoms, these have drawn together: Si–Hf from 3.61 to 2.90 Å and Hf–Si from 3.61 to 2.66 Å.", "atoms_as_element_x_y_z_spin": ["Si 0.53 -1.87 -0.21 0.00", "Si 0.28 1.02 -1.71 0.11", "Hf -2.09 1.00 -0.51 0.44", "Hf 0.57 0.76 1.01 0.21", "Hf 0.63 -2.24 2.64 -0.01", "O 0.57 -3.32 0.74 0.00", "O 1.74 1.02 -0.79 0.00", "O 0.60 -0.20 3.07 0.01", "O -1.45 0.96 1.59 0.05", "O 1.78 -2.11 -1.36 0.00", "O 0.54 -0.15 -2.93 0.02", "O 0.61 2.24 -2.92 0.00", "O -0.62 -2.28 -1.42 0.00", "O -1.47 -2.21 2.25 0.00", "O 2.71 -2.26 2.27 0.00", "O -2.66 -0.21 -2.32 0.04", "O 0.65 3.11 0.81 0.03", "O -2.70 2.28 -2.31 0.02", "O -2.58 3.09 0.05 0.01"]}, "spin_on_all_atoms_by_element": {"HSE06": {"Hf": 0.65, "O": 0.23, "Si": 0.12}, "DD-PBE0": {"Hf": 0.65, "O": 0.23, "Si": 0.12}, "r²SCAN": {"Hf": 0.64, "O": 0.23, "Si": 0.13}, "PBEsol": {"Hf": 0.61, "O": 0.24, "Si": 0.14}}, "isotopes": {"¹⁷⁷Hf": {"I": "7/2", "γ/2π_MHz/T": 1.728, "Q_barn": 3.37, "natural_abundance_percent": 18.6, "tests_on_radicals": {"with pure d spin": "none", "with s-like spin": {"all_electron_a_in_HSE06_MHz": 511, "VASP's_error_percent": {"HSE06": 10, "r²SCAN": 10, "PBEsol": 12}}, "VASP's_error_in_b_in_HSE06_percent": -7}}, "²⁹Si": {"I": "1/2", "γ/2π_MHz/T": -8.465, "natural_abundance_percent": 4.6832, "tests_on_radicals": {"with s-like spin": {"all_electron_a_in_HSE06_MHz": -416, "VASP's_error_percent": {"HSE06": 1, "r²SCAN": -5, "PBEsol": 2}}, "with pure p spin": {"all_electron_a_in_HSE06_MHz": -145, "VASP's_error_percent": {"HSE06": 3, "r²SCAN": -15, "PBEsol": 8}}, "VASP's_error_in_b_in_HSE06_percent": -1}}, "¹⁷O": {"I": "5/2", "γ/2π_MHz/T": -5.774, "Q_barn": -0.0256, "natural_abundance_percent": 0.038, "tests_on_radicals": {"with s-like spin": {"all_electron_a_in_HSE06_MHz": -275, "VASP's_error_percent": {"HSE06": 3, "r²SCAN": 15, "PBEsol": 6}}, "with pure p spin": {"all_electron_a_in_HSE06_MHz": -58.8, "VASP's_error_percent": {"HSE06": 5, "r²SCAN": 69, "PBEsol": 19}}, "VASP's_error_in_b_in_HSE06_percent": 2}}}, "about_the_shells": "No symmetry was imposed on the runs. The approximate point group has those of the crystal's operations that keep the nearby atoms within 0.07 Å (0.2 Å in a flexible network, if its bonds match), and the main spins and their couplings within 15%, in HSE06 or on a mesh if one was run. Spins and tensors are averaged over it, since the supercell and its k-point often have less symmetry than the defect. Where they split like nuclei by more than that, the group found is too low. A shell is the nuclei of one element that lie about as far from the defect's middle and whose principal values match within about 5% of the largest, by symmetry or by chance. Its values are their mean, and its place, neighbours and axis are those of one of them. Only the defect's own atoms, those with the most spin and the most strongly coupled are given, and none that lies nearly as close to the defect's image in the next cell. The values are for one frozen structure, whose spin can be gathered on fewer atoms than ESR finds. A real centre that hops or tunnels between like distortions shows their average, and one on another of the host's sites may differ.", "approximate_point_group": "C1", "shells": [{"nucleus": "¹⁷⁷Hf", "count": 1, "place_Å": "0.57 0.76 1.01", "from_the_nearest_atom_with_the_most_spin_Å": 3.06, "neighbours": "6 O at 2.11 to 2.68 Å and 1 Hf at 3.06 Å", "spin_on_each_atom": {"HSE06": 0.207, "DD-PBE0": 0.206, "r²SCAN": 0.212, "PBEsol": 0.197}, "spin_in_its_sphere_in_HSE06": {"s": 0.004, "p": 0.005, "d": 0.143}, "isotropic_a_MHz": {"HSE06": 99.8, "DD-PBE0": 99.3, "r²SCAN": 106, "PBEsol": 107}, "axial_b_MHz": {"HSE06": 8.35, "DD-PBE0": 8.45, "r²SCAN": 8.06, "PBEsol": 8.88}, "principal_values_in_HSE06_MHz": [117, 93.0, 89.9], "axis_of_b_in_HSE06": "0.54 -0.24 0.80"}, {"nucleus": "²⁹Si", "count": 1, "place_Å": "0.28 1.02 -1.71", "from_the_nearest_atom_with_the_most_spin_Å": 2.66, "neighbours": "3 O at 1.71 to 1.75 Å", "spin_on_each_atom": {"HSE06": 0.112, "DD-PBE0": 0.112, "r²SCAN": 0.111, "PBEsol": 0.125}, "spin_in_its_sphere_in_HSE06": {"s": -0.005, "p": 0.012, "d": 0.015}, "isotropic_a_MHz": {"HSE06": 49.1, "DD-PBE0": 51.0, "r²SCAN": 46.4, "PBEsol": 6.08}, "axial_b_MHz": {"HSE06": -9.48, "DD-PBE0": -9.49, "r²SCAN": -10.6, "PBEsol": -8.87}, "principal_values_in_HSE06_MHz": [61.4, 55.7, 30.1], "axis_of_b_in_HSE06": "0.82 0.37 0.44"}, {"nucleus": "¹⁷⁷Hf", "count": 1, "role": "the one with the most spin in HSE06", "place_Å": "-2.09 1.00 -0.51", "neighbours": "6 O at 2.19 to 2.68 Å and 1 Hf at 3.06 Å", "spin_on_each_atom": {"HSE06": 0.436, "DD-PBE0": 0.436, "r²SCAN": 0.421, "PBEsol": 0.4}, "spin_in_its_sphere_in_HSE06": {"s": 0.002, "p": 0.004, "d": 0.348}, "isotropic_a_MHz": {"HSE06": -39.3, "DD-PBE0": -40.1, "r²SCAN": -32.3}, "axial_b_MHz": {"HSE06": -9.99, "DD-PBE0": -10.2, "r²SCAN": -8.29, "PBEsol": -9.78}, "principal_values_in_HSE06_MHz": [-59.3, -31.4, -27.3], "axis_of_b_in_HSE06": "-0.16 0.95 -0.27"}, {"nucleus": "¹⁷O", "count": 1, "place_Å": "0.54 -0.15 -2.93", "from_the_nearest_atom_with_the_most_spin_Å": 3.76, "neighbours": "1 Si at 1.71 Å and 2 Hf at 2.08 to 2.17 Å", "spin_on_each_atom": {"HSE06": 0.02, "DD-PBE0": 0.02, "r²SCAN": 0.021, "PBEsol": 0.021}, "spin_in_its_sphere_in_HSE06": {"s": 0.002, "p": 0.011}, "isotropic_a_MHz": {"HSE06": -22.6, "DD-PBE0": -22.5, "r²SCAN": -25.0, "PBEsol": -23.5}, "core's_part_of_a_in_HSE06_MHz": 1.56, "axial_b_MHz": {"HSE06": -2.6, "DD-PBE0": -2.63, "r²SCAN": -2.82, "PBEsol": -2.58}, "principal_values_in_HSE06_MHz": [-27.8, -20.1, -19.8], "axis_of_b_in_HSE06": "0.66 -0.40 -0.63", "quadrupole_coupling_eQVzz/h_MHz": {"HSE06": 2.58, "DD-PBE0": 2.57, "r²SCAN": 2.33, "PBEsol": 2.26}, "η_in_HSE06": 0.98}, {"nucleus": "²⁹Si", "count": 1, "place_Å": "-2.68 1.03 2.65", "from_the_nearest_atom_with_the_most_spin_Å": 3.21, "neighbours": "4 O at 1.59 to 1.64 Å", "spin_on_each_atom": {"HSE06": 0.006, "DD-PBE0": 0.006, "r²SCAN": 0.006, "PBEsol": 0.006}, "spin_in_its_sphere_in_HSE06": {"s": 0.002, "p": 0.003, "d": 0.001}, "isotropic_a_MHz": {"HSE06": -21.0, "DD-PBE0": -21.0, "r²SCAN": -21.0, "PBEsol": -21.5}, "axial_b_MHz": {"HSE06": -1.28, "DD-PBE0": -1.29, "r²SCAN": -1.28, "PBEsol": -1.3}, "principal_values_in_HSE06_MHz": [-23.6, -19.9, -19.6], "axis_of_b_in_HSE06": "0.84 -0.24 -0.49"}, {"nucleus": "¹⁷O", "count": 1, "place_Å": "0.65 3.11 0.81", "from_the_nearest_atom_with_the_most_spin_Å": 3.7, "neighbours": "1 Si at 1.62 Å and 2 Hf at 2.17 to 2.36 Å", "spin_on_each_atom": {"HSE06": 0.03, "DD-PBE0": 0.03, "r²SCAN": 0.029, "PBEsol": 0.028}, "spin_in_its_sphere_in_HSE06": {"s": 0.001, "p": 0.006}, "isotropic_a_MHz": {"HSE06": -13.4, "DD-PBE0": -13.5, "r²SCAN": -14.4, "PBEsol": -12.0}, "core's_part_of_a_in_HSE06_MHz": 0.87, "axial_b_MHz": {"HSE06": -1.65, "DD-PBE0": -1.68, "r²SCAN": -1.78, "PBEsol": -1.57}, "principal_values_in_HSE06_MHz": [-16.7, -11.8, -11.6], "axis_of_b_in_HSE06": "0.67 0.54 0.50", "quadrupole_coupling_eQVzz/h_MHz": {"HSE06": 2.76, "DD-PBE0": 2.75, "r²SCAN": 2.55, "PBEsol": 2.53}, "η_in_HSE06": 0.95}, {"nucleus": "¹⁷O", "count": 1, "place_Å": "-2.66 -0.21 -2.32", "from_the_nearest_atom_with_the_most_spin_Å": 2.26, "neighbours": "1 Si at 1.62 Å and 2 Hf at 2.09 to 2.26 Å", "spin_on_each_atom": {"HSE06": 0.045, "DD-PBE0": 0.045, "r²SCAN": 0.046, "PBEsol": 0.045}, "spin_in_its_sphere_in_HSE06": {"s": 0.001, "p": 0.015}, "isotropic_a_MHz": {"HSE06": -7.82, "DD-PBE0": -7.99, "r²SCAN": -11.9, "PBEsol": -6.74}, "core's_part_of_a_in_HSE06_MHz": 2.82, "axial_b_MHz": {"HSE06": -4.31, "DD-PBE0": -4.34, "r²SCAN": -4.42, "PBEsol": -4.18}, "principal_values_in_HSE06_MHz": [-16.4, -3.71, -3.32], "axis_of_b_in_HSE06": "0.97 0.19 -0.15", "quadrupole_coupling_eQVzz/h_MHz": {"HSE06": -3.21, "DD-PBE0": -3.23, "r²SCAN": -3.02, "PBEsol": -2.86}, "η_in_HSE06": 0.81}, {"nucleus": "¹⁷O", "count": 1, "place_Å": "-1.45 0.96 1.59", "from_the_nearest_atom_with_the_most_spin_Å": 2.19, "neighbours": "1 Si at 1.63 Å and 2 Hf at 2.11 to 2.19 Å", "spin_on_each_atom": {"HSE06": 0.05, "DD-PBE0": 0.05, "r²SCAN": 0.049, "PBEsol": 0.048}, "isotropic_a_MHz": {"HSE06": -4.67, "DD-PBE0": -4.87, "r²SCAN": -9.49, "PBEsol": -3.98}, "core's_part_of_a_in_HSE06_MHz": 0.05, "axial_b_MHz": {"HSE06": -1.96, "DD-PBE0": -1.99, "r²SCAN": -1.97, "PBEsol": -1.82}, "principal_values_in_HSE06_MHz": [-8.59, -3.43, -1.99], "axis_of_b_in_HSE06": "0.65 0.43 -0.62", "quadrupole_coupling_eQVzz/h_MHz": {"HSE06": -3.81, "DD-PBE0": -3.81, "r²SCAN": -3.62, "PBEsol": -3.53}, "η_in_HSE06": 0.34}], "agreement_between_methods": {"about": "Each is against HSE06. The overlap is 1 − Σ|s − s′|/Σ(|s| + |s′|) over all atoms, and is 1 where their spins are the same. The counts and the mean are over the shells above that have a principal value of 5 MHz or more in HSE06, and the mean is of the changes' sizes, in the principal value whose axis lies nearest to that of HSE06's largest. DD-PBE0 has nearly HSE06's share of exact exchange in this host, so their agreement is little test.", "DD-PBE0": {"overlap_of_the_atoms'_spins": 1.0, "shells_with_the_same_sign_of_a": "8 of 8", "same_strongest_shell": true, "mean_change_in_the_largest_principal_value_percent": 1}, "r²SCAN": {"overlap_of_the_atoms'_spins": 0.98, "shells_with_the_same_sign_of_a": "8 of 8", "same_strongest_shell": true, "mean_change_in_the_largest_principal_value_percent": 16}, "PBEsol": {"overlap_of_the_atoms'_spins": 0.95, "shells_with_the_same_sign_of_a": "8 of 8", "same_strongest_shell": true, "mean_change_in_the_largest_principal_value_percent": 18}}, "host_crystal": {"space_group": "I4_1/amd", "primitive_cell_Å": ["3.2906 3.2906 2.9854", "-3.2906 -3.2906 2.9854", "3.2906 -3.2906 -2.9854"], "supercell_matrix": [[3, 1, 1], [-1, 0, 2], [-2, -3, -2]], "nearest_image_Å": 13.7}, "run_times": ["a rough start in PBEsol or PBEsol+U, an HSE06 relaxation, and the couplings in HSE06 and then in the three other methods, in VASP (178 atoms): 13,994 s on 16 vCPUs (AMD EPYC)."]}